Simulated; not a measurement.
{"formula": "Zr2Pt2AlSb", "space_group": "I-42d", "property": "Bader charges", "method": {"name": "r²SCAN, with Bader's analysis of the density", "program": "our DFT code", "known_error": "In our tests on over 100 crystals, our DFT code's and VASP's mean charges of an element differed by 0.01 e in the median, and by about 0.3 e at most, in perchlorates, where our DFT code's match a calculation with all the electrons."}, "notes": ["A Bader charge is not an oxidation state: in a salt it's usually smaller, and in an alloy it also counts how the atoms share the space.", "Our own script averages the atoms' charges, and gives any maximum of the density on a bond between two like atoms of a non-metal or metalloid to those atoms.", "The values leave out spin–orbit coupling.", "The remaining notes are on the crystal's structure and ground state.", "In an intermetallic compound, boride, carbide or silicide of a transition metal, the gap in r²SCAN can be too wide as well as too narrow.", "With spin–orbit coupling a gap in r²SCAN is usually too narrow, so it needn't be nearer the real one than the gap without."], "values": {"mean_charges_e": {"Zr": 1.76, "Pt": -2.48, "Al": 1.62, "Sb": -0.18}, "mean_basin_volumes_Å3": {"Zr": 14.6, "Pt": 30.4, "Al": 9.5, "Sb": 25.5}}, "structure": {"cell": {"a": 6.3, "c": 12.602}, "sites": [["Zr", "8c", 0, 0, 0.2459], ["Pt", "8d", 0.2382, 0.25, 0.125], ["Al", "4a", 0, 0, 0], ["Sb", "4b", 0, 0, 0.5]], "relaxed_in": "r²SCAN", "starting_structure": "a calculated one from the Open Quantum Materials Database"}, "ground_state": {"method": "r²SCAN", "program": "our DFT code", "energy_above_hull_meV_per_atom": 0, "magnetic_order": "none"}, "run_times": {"this_property": ["Our DFT code, r²SCAN single point with Bader charges (12 atoms, 147 k-points): 45 s on 4 vCPUs (AMD EPYC)."]}}